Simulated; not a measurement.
{"formula": "ScPO4", "space_group": "I4_1/amd", "property": "point defect", "of": {"defect": "S on O's site"}, "method": {"name": "r²SCAN supercell at one k-point, searched from several starting structures in PBEsol, relaxed in VASP, given its energies by single points in our DFT code, corrected for its size, and set against HSE06's band edges", "program": "VASP 6.6.1 for the supercells' structures, with our DFT code for their energies, our DFT code for the band edges and the permittivity, and pydefect 0.10.1 for the correction", "known_error": "This sort of defect wasn't checked systematically, but donors' levels deeper than 0.1 eV were 0.4 eV from measured ones on average, and anion vacancies' 0.6 eV; formation energies were 0.5 eV off for Schottky and Frenkel pairs, nearly all in halides, and a like calculation of neutral oxygen vacancies was 0.8 eV off. All those tests but the oxygen vacancies' had VASP's energies for the supercells, and not our DFT code's. The cells weren't relaxed again in our DFT code, which would usually change the energies only slightly. A capture's relaxation and emission peak are more sensitive to that."}, "notes": ["Charges from +4 to −2 were calculated, in a supercell of 96 atoms whose images lie 11.0 Å apart. There, at one mean-value k-point, away from Γ, VASP relaxed 25 defect structures with PBEsol, and then, with r²SCAN, the best at each charge that the defect held. A relaxation stops, often at its first step in the second functional, once it is predicted to gain under 4 meV more in the first or 8 meV in the second, and that gain is counted. One that runs out of steps may have up to 50 meV left. The size correction (after Kumagai and Oba) uses a static permittivity of 10.2 to 12.7 by axis.", "The remaining notes are on the crystal's structure and ground state.", "The gap in r²SCAN is typically 20 to 30% too narrow, by our tests."], "caution": "Some of these results are doubtful; see the notes after them.", "values": {"host_band_gap_eV": 6.7, "stable_charges": null, "transition_levels": [{"charges": "+4/+2", "above_valence_band_eV": 0.55, "below_conduction_band_eV": 6.14}, {"charges": "+2/0", "above_valence_band_eV": null, "below_conduction_band_eV": null}], "formation_energy_with_fermi_level_at_valence_band_top_eV": {"+4": null, "+3": -1.31, "+2": null, "+1": 0.65, "0": 2.29}, "formation_energy_with_fermi_level_in_mid_gap_eV": 2.29, "growth_for_these_energies": {"favours_the_defect": "most", "chemical_potentials_from_elements_at_0_K_eV": {"S": 0.0, "O": -3.12}, "in_equilibrium_with": ["solid ScPS₄ from the Materials Project"]}}, "structure": {"origin_choice": 2, "cell": {"a": 6.591, "c": 5.793}, "sites": [["Sc", "4a", 0, 0.75, 0.125], ["P", "4b", 0, 0.25, 0.375], ["O", "16h", 0, 0.0698, 0.2065]], "relaxed_in": "r²SCAN", "starting_structure": "a measured one from the Crystallography Open Database"}, "ground_state": {"method": "r²SCAN", "program": "our DFT code", "energy_above_hull_meV_per_atom": 0, "magnetic_order": "none"}, "notes_on_the_results": {"notes": ["Aligned by the mean electrostatic potential, HSE06's valence-band top lies 0.81 eV below r²SCAN's, and its conduction-band bottom 0.65 eV above r²SCAN's, whose gap is 5.24 eV with the supercell's settings. Unless it is said below, a deep level stays put while those edges move, so its depth changes by that edge's shift.", "The formation energies and levels are from single points in our DFT code with r²SCAN, at the same k-point, on the structures that VASP relaxed: the perfect cell's and the defect's at charges of +4, +3, +2, +1, 0, −1 and −2. The elements' energies are our DFT code's too, as the chemical potentials are. The structures, the spins, the orbitals that decide which states count and the relaxation that follows a capture are VASP's. So are r²SCAN's own gap and band edges above, and the energy by which the perfect crystal traps a carrier, which therefore compares only roughly with the energies here.", "The level (+4/+2) takes more than one electron at once (negative U), and there the charge +3 lies 0.25 eV higher. A charge between +2 and 0 may be stable too.", "At a charge of 0, it has 1 P at 1.94 Å and 2 Sc at 2.34 to 2.43 Å, where O had 1 P at 1.54 Å and 2 Sc at 2.16 to 2.26 Å. At a charge of +2, it has 1 O at 1.69 Å, where O had 1 P at 1.54 Å and 2 Sc at 2.16 to 2.26 Å (of which 2 Sc are now 2.53 to 2.61 Å away and 1 P is now 2.06 Å away), and lies 0.8 Å off the site. At a charge of −2, it has 2 Sc at 2.33 to 2.39 Å, 1 P at 2.43 Å and 4 O at 2.58 to 2.82 Å, where O had 1 P at 1.54 Å, 2 Sc at 2.16 to 2.26 Å and 4 O at 2.38 to 2.58 Å, and one P atom has moved 1.0 Å away from the defect's site. At a charge of +4, it has 2 O at 1.64 Å, where O had 1 P at 1.54 Å and 2 Sc at 2.16 to 2.26 Å (of which 2 Sc are now 2.61 to 3.20 Å away and 1 P is now 2.27 Å away), and lies 1.3 Å off the site.", "At a charge of −2, but for the move of the conduction-band bottom to HSE06's, electrons are bound hardly more deeply than in the perfect crystal, if at all, and may lie on the host. So that charge isn't counted. Whether a charge more negative than 0 is stable isn't known, since that turns on an energy that this method can't give.", "These numbers aren't settled, and are only for information. With the Fermi level at the valence-band top, the formation energy came out at 8.96 eV at a charge of −1 and 14.02 eV at −2. Counted from the valence-band top, the runs put the level (0/−2) at 5.86 eV.", "O₂ is taken as no richer than at 1000 K and 1 bar, and all else is at 0 K. With the Fermi level near enough to the valence-band top its energy is below zero, so it would form until it had pushed the Fermi level back.", "The size correction reaches 3.1 eV, so the energy at a charge of +4 and +3 is less sure. The level (+4/+2) lies inside r²SCAN's own valence band, and would leave the gap if it moved with that edge to HSE06's. By this method, the last hole at a charge of +4 is bound hardly more deeply, if at all, than one that traps itself in the perfect crystal, which gains 0.40 eV with its self-interaction avoided. So it may belong or pass to the host, and that charge may not be stable. No charge more positive than +4 was calculated, though it may reach one, so a level may be missing, and the formation energy too high. An electron that might trap itself beside it wasn't sought. Only the nearest neighbours are listed, so longer bonds may be left out. HSE06 often makes so wide a gap too narrow, by a few tenths of an eV or, in the widest, by over 2 eV, so levels may lie further from one edge or both than is given, and one just inside the true gap may be missed. The edges' error also passes into the formation energies of charged states, and of those with a shallow or localised carrier.", "With two or more holes, this defect may have a lower structure than the search found, since the atoms around it can then bond or move in more ways than were tried. So the values that this is likeliest to change aren't given, and the others are for the structures that were found."]}, "run_times": {"this_property": ["Our DFT code, r²SCAN single point, 9 runs: from 6 s (12 atoms, 72 k-points) to 86 s (96 atoms, 1 k-point, spin-polarised, charged cell) on 4 vCPUs (Intel Xeon), summing to 6.3 min.", "Our DFT code, HSE06 single point with band energies (12 atoms, 45 k-points, bands at 3 k-points): 20 s on 16 vCPUs (AMD EPYC).", "Our DFT code, r²SCAN single point with band energies (12 atoms, 192 k-points, bands at 4 k-points): 6 s on 4 vCPUs (AMD EPYC).", "Our DFT code, r²SCAN DFPT Γ-point phonons, permittivity and Born charges with their ground state (12 atoms, 72 k-points, further k-points of its own for the field's response): 12 s on 16 vCPUs (Intel Xeon).", "pydefect, finite-size charge corrections, 30 runs: 2 to 4 s each on 4 vCPUs, summing to 85 s.", "Its runs, timed or not, include those on the perfect crystal, and any on an element, but not those behind its hull of competing phases."]}}